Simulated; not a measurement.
{"formula": "K3BiCl6", "space_group": "P2_1/c", "property": "effective masses", "method": {"name": "r²SCAN+rVV10 without spin–orbit coupling or phonons, as the bare bands' conductivity masses, averaged over each edge's carriers at 300 K", "program": "The DFT code and BoltzTraP2 26.3.1"}, "notes": ["A carrier's mass is the harmonic mean over directions.", "The distance to the next band is the least at one k-point, among the states within 0.1 eV of the edge.", "Spin–orbit coupling on its heavy atoms can change the masses markedly.", "Spin–orbit coupling splits a degenerate valence top, and can make the holes' density-of-states mass lighter.", "Coordinates of k are in the reciprocal axes of the conventional cell.", "The remaining notes are on the crystal's structure and ground state.", "Without spin–orbit coupling, the gap in r²SCAN+rVV10 of a compound of Pb, Bi or Po can be far wider than the real one, as it is in PbTe and Bi₂Te₃.", "With spin–orbit coupling a gap in r²SCAN+rVV10 is usually too narrow, so it needn't be nearer the real one than the gap without."], "caution": "Some of these results are doubtful; see the notes after them.", "structure": {"cell": {"a": 7.287, "b": 7.99, "c": 12.55, "beta": 122.92}, "sites": [["K", "2a", 0, 0, 0], ["K", "4e", 0.2078, 0.087, 0.7429], ["Bi", "2d", 0.5, 0, 0.5], ["Cl", "4e", 0.1377, 0.174, 0.442], ["Cl", "4e", 0.2596, 0.7128, 0.4217], ["Cl", "4e", 0.406, 0.0617, 0.2629]], "relaxed_in": "r²SCAN+rVV10", "starting_structure": "a calculated one from the Open Quantum Materials Database"}, "values": {"electron_mass_mₑ": 3.0, "electron_masses_by_direction_mₑ": {"along b": 1.7, "along a": 3.8, "normal to the ab plane": 7.4}, "electron_density_of_states_mass_mₑ": 3.3, "effective_density_of_conduction_states_at_300_K_per_cm3": 1.5e+20, "conduction_bottom_at": "zone-boundary point k = (0.5, 0, 0)", "distance_to_the_next_conduction_band_eV": 0.0, "hole_mass_mₑ": 7.1, "hole_masses_by_direction_mₑ": {"at 2° from the normal to the ab plane": 5.2, "along b": 7.8, "at 2° from a": 9.9}, "hole_density_of_states_mass_mₑ": 7.5, "effective_density_of_valence_states_at_300_K_per_cm3": 5.1e+20, "valence_top_at": "zone-boundary point k = (0, 0.5, 0.5)", "distance_to_the_next_valence_band_eV": 0.0}, "ground_state": {"method": "r²SCAN+rVV10", "program": "dft", "energy_above_hull_meV_per_atom": 21, "magnetic_order": "none"}, "notes_on_the_results": {"notes": ["Two bands meet at the valence top, to within 5 meV.", "The remaining notes are on the crystal's structure and ground state.", "Learned potentials relaxed some other structures of this formula and put them higher, and DFT didn't calculate them, so one may still be lower."], "on_the_method": {"known_error": "We have no test on bands as narrow as its electrons' and holes', whose masses depend strongly on the functional, and whose real carriers often hop as small polarons."}}, "run_times": {"this_property": ["r²SCAN+rVV10 single point with band energies, 5 runs (20 atoms, 24 k-points): from 13 s (bands at 33 k-points) to 60 s (bands at 320 k-points) on 16 vCPUs (Intel Xeon), summing to 3.2 min.", "BoltzTraP2, band interpolation and Boltzmann transport (20 atoms, 8 bands, 351 irreducible k-points): 3 s on 4 vCPUs (Intel Xeon).", "Together these used 51 vCPU-minutes."]}}